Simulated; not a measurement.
{"formula": "BiSeI", "space_group": "Pnma", "property": "the gap and the moments in a hybrid functional", "method": {"name": "a hybrid functional, starting from the crystal as relaxed in r²SCAN+rVV10", "program": "dft", "settings": {"hybrid": "B3LYP"}, "run_in": "B3LYP", "as_run": ["The DFT code calculated the crystal as relaxed in r²SCAN+rVV10, with no atom moved, in B3LYP, which has 20% exact exchange at every range, with parameters fitted to molecules."], "in_general": "Bands and any moments are made self-consistent in the hybrid from the ground state's magnetic order, with atoms held and without spin–orbit coupling. The less a crystal screens, the more exact exchange it needs. In our tests against 125 nonmagnetic solids' measured gaps, HSE06 was mostly nearer where PBE0 gave under 5 eV, which averaged 0.5 too wide. PBE0 was nearer above. Beyond 6.5 eV both fell short. The DFT code gives the levels and the moments, and our own scripts find the band edges among them.", "caveats": ["Spin–orbit coupling, which is left out, may narrow this gap. In our tests on 266 insulators with bismuth, pooled over methods from PBE and r²SCAN to hybrids and G₀W₀, it took 0.45 eV off the gap in the median, and up to 1.7."]}, "notes": ["The DFT code calculated the crystal as relaxed in r²SCAN+rVV10, with no atom moved, in B3LYP, which has 20% exact exchange at every range, with parameters fitted to molecules."], "structure": {"cell": {"a": 8.795, "b": 4.226, "c": 10.663}, "sites": [["Bi", "4c", 0.1256, 0.25, 0.1285], ["Se", "4c", 0.3313, 0.25, 0.4511], ["I", "4c", 0.0152, 0.25, 0.6735]], "relaxed_in": "r²SCAN+rVV10", "starting_structure": "a measured one from the Crystallography Open Database"}, "values": {"band_gap_by_B3LYP_in_eV": 2.53}, "notes_on_the_results": {"notes": ["Band gap (B3LYP): 2.53 eV, indirect, from a point near k = (0.01, 0, 0.42) to a point near k = (0.3, 0.01, 0.38). At their nearest, the two edges' k-points lie 0.21 Å⁻¹ apart. The least direct gap is 2.56 eV, at a point near k = (0.28, 0, 0.36). Spin–orbit coupling, which is left out, may narrow this gap. In our tests on 266 insulators with bismuth, pooled over methods from PBE and r²SCAN to hybrids and G₀W₀, it took 0.45 eV off the gap in the median, and up to 1.7. r²SCAN+rVV10's own gap is 1.81 eV, and its least direct gap is 1.84 eV. Here k is in the reciprocal axes of the conventional cell."]}, "run_times": {"this_calculation": ["B3LYP single point with band energies (12 atoms, 32 k-points, bands at 4 k-points): 35 s on 16 vCPUs (AMD EPYC)."]}}